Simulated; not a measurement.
{"formula": "Cu3Au", "space_group": "Pmmn", "property": "orbital make-up of the electronic states", "method": {"name": "r²SCAN, with Löwdin's projections of the states", "program": "our DFT code", "known_error": "In our tests on 61 crystals, our DFT code and VASP agreed within 0.05 eV on a centre and 1 point on a share nine times in ten, but another choice of orbitals often changes a share by 10 to 60% of itself, and typically moves a centre by 0.1 eV, or by 0.3 for an early metal's d and 0.7 for a metal's p."}, "notes": ["Our DFT code projects the states on free atoms' orbitals, made orthogonal by Löwdin's method, and our own script averages over energy, so counts and shares are approximate.", "A shell's centre is the mean energy of the middle 80% of its filled states, over all its element's atoms, and its marks are the means around their 10% and 90% points. Its count includes its share of the bonds, so a formally empty shell has one too.", "Energies are from the Fermi level, and states are counted down to −12 eV. A shell may have gaps between its marks, so its centre is a mean and needn't be a level. Weight in a distant band can pull a mark far out, and the centre too.", "Densities of states are of both spins, and are converged to about 5%, except beside narrow peaks and in dips. Those at the Fermi level are averaged over about 0.1 eV, so beside a steep edge they take in its tail.", "These states are calculated without spin–orbit coupling, which would split Au 5d."], "caution": "Some of these results are doubtful; see the notes after them.", "structure": {"origin_choice": 2, "cell": {"a": 4.329, "b": 5.256, "c": 4.582}, "sites": [["Cu", "2a", 0.25, 0.25, 0.1798], ["Cu", "4e", 0.25, 0.0011, 0.6608], ["Au", "2b", 0.25, 0.75, 0.1624]], "relaxed_in": "r²SCAN", "starting_structure": "a calculated one from the Open Quantum Materials Database"}, "values": {"filled_shells": {"Cu 3d": {"electrons_per_atom": 9.8, "centre_eV": -2.71, "lower_mark_eV": -4.4, "upper_mark_eV": -1.7}, "Au 5d": {"electrons_per_atom": 9.7, "centre_eV": -5.15, "lower_mark_eV": -6.4, "upper_mark_eV": -2.3}}, "states_at_the_fermi_level_per_eV_per_atom": 0.29, "mean_states_per_eV_per_atom_in_ranges_from_the_fermi_level": {"−1.5 to 0 eV": 0.34, "−0.3 to 0 eV": 0.3, "0 to 0.3 eV": 0.29, "0 to 1.5 eV": 0.26}, "shares_at_the_fermi_level_percent": {"Cu 3d": 25, "Au 5d": 7, "the rest": 68}, "states_at_the_fermi_level_per_eV_per_atom_of_its_element": {"Cu 3d": 0.096, "Au 5d": 0.079}}, "ground_state": {"method": "r²SCAN", "program": "our DFT code", "energy_above_hull_meV_per_atom": 12, "magnetic_order": "none"}, "notes_on_the_results": {"notes": ["Within 1.5 eV of the Fermi level the density of states, per eV and atom and averaged over about 0.1 eV, is highest (0.59) at the lower end of that range. Within 1.5 eV of the Fermi level it is lowest (0.23) at +1.10 eV.", "The rest of the states lies in shells that aren't named, such as most elements' outer s, or in no orbital, as between the atoms. At the Fermi level it is so large that the named shells are a poor description. Most metals' empty p shells aren't projected on, so their neighbours' counts and shares take in part of that weight.", "The remaining notes are on the crystal's structure and ground state.", "The crystal lies 12 meV per atom above another structure of this formula, a measured one (COD 9013496) in space group Pm-3m."]}, "run_times": {"this_property": ["Our DFT code, r²SCAN single point with density of states (8 atoms, 448 k-points, 2,730-point k-mesh for the density of states): 18 s on 16 vCPUs (AMD EPYC)."]}}